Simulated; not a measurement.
{"formula": "ScGa5Al", "space_group": "P4/mmm", "property": "optical response and colour of a metal", "method": {"name": "r²SCAN", "program": "dft", "known_error": "In our tests on 21 metals, its reflectance near 633 nm missed the measured one by 4 percentage points in the median, but by 19 to 28 in copper, TiN and AuAl₂, and in an earlier test by 38 in VN."}, "notes": ["The spectrum is that of independent particles, without local fields or spin–orbit coupling. The free electrons' damping isn't calculated, but taken as 0.1 eV. The transitions between bands are smeared by 0.1 eV, and their lifetimes, which would smooth peaks and dips, are left out.", "A reflectance is a flat surface's at normal incidence, and the colour is that of its mirror reflection in daylight. They and ε are means over polarisations. The film is free-standing and has that mean ε, and the sunlight is AM1.5G. The sphere is far smaller than the wavelength, and a value for a range is a mean over photon energy.", "The lowest plasmon is taken as the first energy at which ε₁ rises through zero with an ε₂ under 2, or under 5 if that zero is sharp. The strongest peak of energy loss can lie far higher. Over 8 eV ε₁ often grazes zero, so the plasmon can be many eV wide, and another zero could have counted. Its energy hasn't been tested against measurement."], "structure": {"cell": {"a": 4.433, "c": 6.471}, "sites": [["Sc", "1a", 0, 0, 0], ["Ga", "1c", 0.5, 0.5, 0], ["Ga", "4i", 0, 0.5, 0.286], ["Al", "1b", 0, 0, 0.5]], "relaxed_in": "r²SCAN", "starting_structure": "a calculated one from the Alexandria database"}, "values": {"unscreened_plasma_energy_of_free_electrons_eV": 7.2, "least_unscreened_plasma_energy_over_polarisations_eV": 6.81, "polarisation_of_plasmon_and_onset": "none, as they are those of the mean ε", "lowest_plasmon_eV": 14.2, "interband_onset_eV": null, "reflectance_percent": {"450 nm": 65, "550 nm": 71, "633 nm": 75, "650 nm": 76}, "permittivity_at_633_nm": {"ε1": -20, "ε2": 23}, "interband_ε2": {"0.5 eV": 109, "0.75 eV": 73, "1 eV": 54, "1.25 eV": 45, "1.5 eV": 34, "2 eV": 21, "3 eV": 16, "5 eV": 7.1}, "plasmonic_quality_−ε1/ε2_at_633_nm": 0.89, "colour_CIELAB": {"L*": 88, "a*": 2, "b*": 5, "C*": 5}, "sunlight_absorbed_by_an_opaque_piece_percent": 23, "daylight_through_a_10_nm_film_percent": 18, "width_of_hyperbolic_range_eV": 0.0, "absorption_of_a_small_sphere_in_water_um2_per_um3": {"400 to 700 nm": 12, "700 to 1350 nm": 2.2}, "mean_interband_ε2_from_800_to_2500_nm": 59}, "ground_state": {"method": "r²SCAN", "program": "dft", "energy_above_hull_meV_per_atom": 99, "magnetic_order": "none"}, "notes_on_the_results": {"notes": ["The free electrons' plasma energy is 7.20 eV (7.4 across c and 6.8 along c). With the transitions between bands, the lowest plasmon lies at 14.20 eV, where the mean ε₁ rises through zero and ε₂, with the free electrons' part, is 0.12.", "The mean ε₂ of the transitions between bands is already over 1 at 0.3 eV, the lowest energy that is looked at, so no onset is given. A clear window, in which it stays under 1 just above the plasmon, is looked for only where the plasmon lies under 5 eV.", "The absorption of a small sphere of it in water has no strong, clear peak between 0.5 and 5 eV, but rises to 46 μm² per μm³ by 5 eV. The sphere's plasmon needs ε₁ near −3.5 and a small ε₂."]}, "run_times": {"this_property": ["r²SCAN single point with independent-particle optics (7 atoms, 490 k-points, 245-point k-mesh for the optics, 84 bands, k·p interpolation between the k-points): 47 s on 4 vCPUs (AMD EPYC)."]}}